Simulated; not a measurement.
{"formula": "ErP", "space_group": "Fm-3m", "property": "dilute substitutional solute", "of": {"solute": "As"}, "method": {"name": "r²SCAN supercell, relaxed in a fixed cell and corrected for its strain", "program": "our DFT code", "known_error": "In pure non-magnetic metals, plain r²SCAN missed 22 measured heats of solution by 0.13 eV on average and up to 0.5, 32 changes of volume by 0.6 Å³ and up to 3.8, with transition metals' the worst, and 18 bindings with a vacancy by 0.07 eV and up to 0.2, and all three heats at saturation were 0.3 to 0.7 eV too high; no compound was checked."}, "notes": ["One atom of As took the place of one of P or Er in a supercell of 54 atoms that repeats every 11.9 Å, and the atoms were relaxed in the fixed cell. Each of two unlike sites was calculated.", "The remaining notes are on the crystal's structure and ground state.", "Er is calculated as trivalent, with its 4f electrons held in the core, so their moment and levels are left out. Its PAW file is pslibrary's, regenerated with an added f projector that was set by agreement with VASP."], "caution": "Some of these results are doubtful; see the notes after them.", "structure": {"cell": {"a": 5.605}, "sites": [["Er", "4a", 0, 0, 0], ["P", "4b", 0.5, 0.5, 0.5]], "relaxed_in": "r²SCAN", "starting_structure": "a calculated one from the Materials Project"}, "values": {"replaces": "P", "heat_of_solution_from_its_element_eV": -3.54, "chemical_potential_of_the_replaced_atom_for_that_heat_from_its_element_eV": -3.72, "heat_of_solution_at_saturation_eV": 0.04, "change_of_volume_Å3_per_solute_atom": 3.3, "strongest_binding_with_a_neighbouring_vacancy_that_is_not_rare_at_that_chemical_potential_eV": null}, "ground_state": {"method": "r²SCAN", "program": "our DFT code", "energy_above_hull_meV_per_atom": 0, "magnetic_order_without_4f_moments": "none"}, "notes_on_the_results": {"notes": ["With a lone vacancy of Er, a check fails. It seems to shift the Fermi level of so small a supercell, which can make its energy far too high. So any figure below for the binding energy is only as calculated, and doesn't count as a value.", "Its heat of solution on P is −3.54 eV, counted from black As (space group Cmce, not its usual form), so dissolving it gives off heat. That is for the growth of the host that favours the solute most, with a chemical potential, counted from the element at 0 K, of −3.72 eV for P, in equilibrium with elemental Er. The heat would be 1.82 eV on Er, in the growth that favours each. So those differences needn't be site preferences. The As prefers the site of P to that of Er by 9.05 eV where the host is grown poorest in P, and the site of P to that of Er by 1.66 eV where it is poorest in Er. At saturation the heat on P is 0.04 eV, with chemical potentials, counted from the elements at 0 K, of −3.58 eV for As and −3.72 eV for P, in equilibrium with solid ErAs from the Materials Project. The higher the heat at saturation, the less dissolves.", "With the As on P, relaxing moves the nearest atoms: 6 Er by 0.03 Å outwards. The As stays on the site, and as nearest neighbours has 6 Er at 2.83 Å. By the cell's stress and the host's bulk modulus, each atom of As would swell the crystal by 3.3 Å³, or 15% of a mean atom's volume. This state has no moments, and no run started with one on the solute.", "On Er the As would change the volume by −2.0 Å³, and has 6 P at 2.49 to 3.06 Å.", "Its binding energy with a vacancy of P at 3.96 Å is −0.01 eV, which is too little to tell from none. There the As, which is on P, moves 0.03 Å towards the empty site. With other neighbours it is 0.11 eV for Er at 2.80 Å. Each is counted from the solute and the vacancy in cells of their own, with every cell corrected for its strain. A lone vacancy takes −0.19 eV on P and 7.56 eV on Er, in the growth for which the heat of solution is given. A kind that takes over 0.3 eV more than the cheapest is rare, and its binding doesn't count.", "No site between the atoms was calculated. Each cell was relaxed again after the As, or a lone vacancy's neighbour, had been pushed 0.3 Å off its place, so that no symmetry could hold it. That lowered the cell's energy by 0.05 eV for the lone As on Er, and the results above are for that form. A lower form may still have been missed. Zero-point motion and the entropy of vibrations are left out. The 4f electrons of Er are held in the core, so their moments are left out, and their number can't change.", "The remaining notes are on the crystal's structure and ground state.", "In r²SCAN the crystal came out without moments, but a metal with much Er can have a lower state with weak 5d moments, as the element has. The crystal's height above the hull, if any, would then be slightly too high."]}, "run_times": {"this_property": ["Choice of a supercell: 4 s on 16 vCPUs (AMD EPYC).", "Our DFT code, r²SCAN single point, 3 runs (2 atoms, 15×15×15 k-mesh): 10 s each on 4 vCPUs (Intel Xeon), summing to 30 s.", "Our DFT code, r²SCAN single point, 7 runs (5×5×5 k-mesh): from 15 s to 4.2 min (both of those: 54 atoms) on 16 vCPUs, summing to 11 min.", "Our DFT code, r²SCAN relaxation in a fixed cell, 19 runs (16 k-points): from 9 s (53 atoms, 4 steps) to 98 s (53 atoms, 5 steps) on 16 vCPUs, summing to 12 min.", "Together these used 6.4 vCPU-hours.", "Its runs, timed or not, include those on the perfect crystal, but not any shared ones behind its elements' energies and its competing phases."]}}